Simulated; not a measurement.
{"formula": "BaSrCuAl", "space_group": "R3m", "property": "one free layer's structure and bands, and the energy to peel it off the crystal", "method": {"name": "r²SCAN+rVV10", "program": "dft", "known_error": "In our tests its exfoliation energies lay within the wide scatter of measurements for three crystals and 35% under the one measurement for a fourth, and of gapless layers only graphene has been compared, whose work function it put 0.3 eV too low."}, "notes": ["Energies are for each Å² that the layer has in the crystal.", "The layer is polar, so its work functions are for its lower face and then its upper one, by the heights in its structure.", "The layer's values leave out spin–orbit coupling.", "The layer was relaxed with about 14 Å of vacuum between its images, keeping its symmetry, and wasn't tested for distortions or unstable vibrations. Its cell is converged to about 0.3% by its stress, with any steps made between relaxations in fixed cells.", "The space group and the ground state are the bulk crystal's, as are the sizes of the errors in the later notes, though their warnings about the method hold for the layer too."], "caution": "Some of these results are doubtful; see the notes after them.", "values": {"exfoliation_energy_meV_per_Å2": 33.5, "exfoliation_energy_meV_per_atom": 141, "layer_band_gap_eV": 0.0, "layer_states_at_fermi_level_per_eV_per_atom": 0.31, "layer_work_function_eV": [2.48, 2.51], "layer_step_in_vacuum_level_eV": 0.04, "layer_magnetic_order": "none", "layer_thickness_between_outermost_nuclei_Å": 4.07, "layer_strain_when_freed_percent": 2.5, "layer_spacing_in_the_crystal_Å": 8.43, "shortest_contact_between_layers_Å": 4.76}, "structure": {"free_layer": {"layer_group_in_its_standard_setting": "p3m1", "cell": {"a": 4.526, "b": 4.526, "gamma": 120.0}, "columns": ["element", "x", "y", "height_Å"], "atoms": [["Ba", 0.0, 0.0, -2.036], ["Sr", 0.0, 0.0, 2.036], ["Cu", 0.3333, 0.6667, 0.111], ["Al", 0.6667, 0.3333, 0.098]], "relaxed_in": "r²SCAN+rVV10"}, "bulk_crystal": {"cell": {"a": 4.415, "c": 25.3}, "sites": [["Ba", "3a", 0, 0, 0], ["Sr", "3a", 0, 0, 0.1746], ["Cu", "3a", 0, 0, 0.4252], ["Al", "3a", 0, 0, 0.7578]], "relaxed_in": "r²SCAN+rVV10", "starting_structure": "a calculated one from the Alexandria database"}}, "ground_state": {"method": "r²SCAN+rVV10", "program": "dft", "energy_above_hull_meV_per_atom": 90, "magnetic_order": "ferromagnetic", "kind_of_order_is_decided_in_this_method": false}, "notes_on_the_results": {"notes": ["Those differ slightly, which adds to the error of any difference between the runs, and can by itself fail a check.", "The crystal's moments died in the free layer, and its values are without them. A run can lose moments even where they would lower its energy, so the layer may still be magnetic.", "The shortest contact between the crystal's layers is Ba–Sr, which may be partly a chemical bond, unlike those in the van der Waals crystals of our tests.", "The remaining notes are on the crystal's structure and ground state.", "The magnetic order is undecided, since no order with opposed spins was tried. DFT often gives a metal weak moments that the real one lacks, so this one's may not be real."]}, "run_times": {"this_property": ["r²SCAN+rVV10 single point, 5 runs (4 atoms, 1,352 k-points, spin-polarised): 70 s to 2.3 min each on 16 vCPUs (Intel Xeon), summing to 9.4 min.", "r²SCAN+rVV10 single point, 2 runs (4 atoms, cell with vacuum): 25 s (144 k-points) and 2.2 min (169 k-points, spin-polarised) on 4 vCPUs (Intel Xeon).", "r²SCAN+rVV10 relaxation in a fixed cell, 5 runs (4 atoms, 169 k-points, cell with vacuum): from 15 s (3 steps) to 2.2 min (spin-polarised, 4 steps) on 16 vCPUs, summing to 7.2 min.", "r²SCAN+rVV10 single point with band energies (4 atoms, 144 k-points, bands at 111 k-points, cell with vacuum): 23 s on 16 vCPUs (Intel Xeon).", "Together these used 4.7 vCPU-hours."]}}